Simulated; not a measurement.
{"formula": "Mn2FeCr3O8", "space_group": "R-3m", "property": "band gap", "method": {"name": "HSE06, without phonons or spin–orbit coupling", "program": "dft", "known_error": "In our tests on 44 magnetic insulators of 3d metals, HSE06 missed the measured gap, mostly an edge of absorption, by 0.7 eV on average, and was usually too wide."}, "notes": ["Whether the gap is direct is judged in the zone of the magnetic cell, which is twice as large as the crystal's primitive cell and folds its bands.", "Excitations within a partly filled d shell can absorb light far below this gap.", "The remaining notes are on the crystal's structure and ground state.", "r²SCAN+U can choose the wrong magnetic order, or give one to a crystal that really has none."], "caution": "The crystal's structure or ground state is in some doubt; see the notes after the results.", "structure": {"cell": {"a": 5.985, "c": 14.698}, "sites": [["Mn", "6c", 0, 0, 0.376], ["Fe", "3a", 0, 0, 0], ["Cr", "9d", 0.5, 0, 0.5], ["O", "6c", 0, 0, 0.2364], ["O", "18h", 0.1497, 0.8503, 0.0891]], "relaxed_in": "r²SCAN+U (U = 1.7 eV on Mn, 2.5 eV on Fe and 1 eV on Cr)", "starting_structure": "a calculated one from the Materials Project"}, "values": {"band_gap_eV": 3.05, "gap_type": "direct", "least_direct_gap_eV": 3.05, "sizes_of_the_largest_moments_within_atomic_spheres_μB": {"Mn": 4.02, "Fe": 4.02, "Cr": 2.48}}, "ground_state": {"method": "r²SCAN+U", "program": "dft", "energy_above_hull_meV_per_atom": 3, "band_gap_eV": 2.14, "magnetic_order": "antiferromagnetic"}, "notes_on_the_results": {"notes": ["The remaining notes are on the crystal's structure and ground state.", "In rougher runs, whose k-points may differ, another magnetic order lies only 2.1 meV per Mn or Fe or Cr atom above the one that is given, and has a gap in r²SCAN+U that is about 0.3 eV narrower.", "In its magnetic order, a distortion strains the crystal by up to 0.4% and shifts atoms by up to 0.02 Å, which is averaged out in the structure that is given."]}, "run_times": {"this_property": ["HSE06 single point with band energies (28 atoms, 24 k-points, bands at 5 k-points, spin-polarised): 87 s on 16 vCPUs (AMD EPYC)."]}}